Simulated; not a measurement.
{"formula": "K2Cu(SO4)Cl2", "space_group": "Pnma", "property": "Bader charges", "method": {"name": "r²SCAN+U (U = 3 eV on Cu), with Bader's analysis of the density", "program": "our DFT code", "known_error": "In our tests on over 100 crystals, our DFT code's and VASP's mean charges of an element differed by 0.01 e in the median, and by about 0.3 e at most, in perchlorates, where our DFT code's match a calculation with all the electrons."}, "notes": ["Sites are numbered by element in the order of the structure's list, and are given only where an element's atoms differ by 0.05 e or more.", "A Bader charge is not an oxidation state: in a salt it's usually smaller, and in an alloy it also counts how the atoms share the space.", "Our own script averages the atoms' charges, and gives any maximum of the density on a bond between two like atoms of a non-metal or metalloid to those atoms.", "The remaining notes are on the crystal's structure and ground state.", "In our tests on ten oxides and oxychlorides of divalent Cu, the gap in r²SCAN with a U missed measured ones by 0.4 eV on average, and was from 1.0 too narrow to 0.4 too wide.", "r²SCAN+U can choose the wrong magnetic order, or give one to a crystal that really has none."], "caution": "The crystal's structure or ground state is in some doubt; see the notes after the results.", "structure": {"cell": {"a": 7.749, "b": 6.046, "c": 16.419}, "sites": [["K", "4c", 0.1175, 0.25, 0.2126], ["K", "4c", 0.1177, 0.25, 0.5954], ["Cu", "4c", 0.1196, 0.25, 0.9601], ["S", "4c", 0.1291, 0.25, 0.8016], ["Cl", "4c", 0.3389, 0.25, 0.0503], ["Cl", "4c", 0.3974, 0.25, 0.4527], ["O", "4c", 0.2754, 0.25, 0.8622], ["O", "4c", 0.4732, 0.25, 0.6429], ["O", "8d", 0.1323, 0.0507, 0.7511]], "relaxed_in": "r²SCAN+U (U = 3 eV on Cu)", "starting_structure": "a measured one from the Crystallography Open Database"}, "values": {"mean_charges_e": {"K": 0.89, "Cu": 1.11, "S": 4.05, "Cl": -0.67, "O": -1.4}, "charges_of_unlike_sites_e": {"O1": -1.36, "O2": -1.36, "O3": -1.43}, "mean_basin_volumes_Å3": {"K": 20.0, "Cu": 11.2, "S": 3.6, "Cl": 31.9, "O": 17.0}}, "ground_state": {"method": "r²SCAN+U", "program": "our DFT code", "energy_above_hull_meV_per_atom": 0, "magnetic_order": "ferromagnetic", "kind_of_order_is_decided_in_this_method": false}, "notes_on_the_results": {"notes": ["The basins leave out 3% of the cell, where the density is under 0.001 electrons per bohr³.", "The remaining notes are on the crystal's structure and ground state.", "The magnetic order is undecided, since the lowest states are too close to rank with confidence.", "The gap depends on the order: in r²SCAN+U and on the same k-points, another state, with opposed spins and no net moment, has a gap that is 0.12 eV wider."]}, "run_times": {"this_property": ["Our DFT code, r²SCAN+U single point with Bader charges (40 atoms, 64 k-points, spin-polarised): 2.1 min on 16 vCPUs (AMD EPYC)."]}}